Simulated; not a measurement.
{"title": "The binding of Cl–H pairs in Ru", "host": {"structure": "hexagonal close-packed", "space_group": "P6_3/mmc (194)", "sites_in_the_supercell": 96, "its_shortest_side_Å": 10.8}, "method": "Plane-wave PAW DFT in VASP 6.6.1, at 0 K and with no zero-point energy, in one periodic supercell of the ideal crystal. The learned potential PET-MAD proposed starts, and r²SCAN relaxed them. PBEsol and RPBE are single points on those structures, scaled to each one's own volume, and might themselves prefer others. All three share r²SCAN's corrections for a denser k-mesh and for elastic images. Relaxations were at a fixed lattice, at 420 eV on a 3×3×2 shifted mesh. The pairs' began shaken, and any symmetry that they nearly ended with was then made exact. The guests' values are from final single points at 500 eV, on a 4×4×4 shifted mesh, with Gaussian smearing of 0.2 eV extrapolated to none. The denser mesh is 6×6×6 shifted, with r²SCAN's density held, so VASP warns of its stress and forces, which aren't used. The ratios of the host's axes are r²SCAN's in our DFT code, another code. The potential relaxed 40 placings of the pair, and r²SCAN 5 of those: the nearest few, and the potential's lowest. So a lower form, or a bound one further apart, can have been missed. Of the forms that the potential's lowest led to, 1 lay over 0.12 eV above r²SCAN's lowest at the relaxations' settings, and went no further. Sites are compared without the correction for images, with a replaced atom going to the bulk. No run with a guest had spin.", "definitions": "A binding energy is the total energy of the two lone guests' cells, less that of the pair's cell and the perfect one, so it's positive where they attract. It's corrected for each cell's elastic energy with its periodic images, by point dipoles in an anisotropic continuum, from r²SCAN's stresses and stiffness in all three methods. Each guest is on the site that r²SCAN found lowest for it alone, of those listed as tried, and may shift in a pair. Only the lowest place of each sort is given, and another, such as a second kind of void, can lie within 0.03 eV. The host lacks only the atoms that the guests replace. No further vacancy, antisite or third guest takes part, and nothing precipitates, though any of those may lie far lower. Spins are collinear, with no spin–orbit coupling. A relaxation volume is that by which the free crystal would swell, and a moment is that in the atom's own sphere. A guest's neighbours are the host's atoms up to 0.35 Å beyond its nearest. A lone guest's offset of under 0.1 Å from its site may only be left from a shaken start.", "lab_check": "Pairs of a substitutional and an interstitial guest missed our mark against measurements. For O with Ti, V and Ta in Nb, r²SCAN binds too weakly by 0.19, 0.14 and 0.24 eV (27, 25 and 80%), so its mean error is 37% of their mean binding, where the mark was 30%. The signs and the order are right. Those measurements (Lauf and Altstetter, Acta Metall. 27, 1979) rest on a model of trapping in alloys of a few per cent. No other host, and no interstitial but O, was checked.", "known_errors": "The cell's size is probably the largest error. Going from 108 to 256 atoms moved r²SCAN's binding energy of the closest pair by 0.004 eV (2%) for Al–Al in Cu and 0.005 (10%) for Cu–Cu in Al, but by 0.08 (48%) for Ti–O in Al, whose greatest fell by 0.06 (60%). So one of under about 0.1 eV may be the cell's, even where the methods agree. Relaxing at the coarser settings can leave 0.02 eV, which is 20% of a weak binding of 0.1 eV. In five cases, denser meshes moved r²SCAN's by up to 0.024 eV (at most 14% of a case's largest), and the other two methods', with the shared correction, by up to 0.04 (at most 42%). In two, a higher cutoff with harder datasets moved them by up to 0.008 eV (5%). Those tests moved a lone guest's relaxation volume by up to 1.3 Å³ (20%). A harder search with the same potential, from another seed, found no lower pair in 6 of 6 cases. All these tests were in Al or Cu, but for one of the self-consistent mesh in Mo. Halving the smearing moves a binding energy by 0.005 eV on average (5% of a weak one), and by up to 0.025. No second code has repeated these values.", "host's_volume_per_atom_Å³": {"r²SCAN": 13.56, "PBEsol": 13.33, "RPBE": 13.97}, "lone_guests_in_r²SCAN": {"Cl": {"site": "off-centre in a vacancy of Ru", "other_sites_tried_eV_above_it": {"between the sites": 3.17}, "neighbours_Å": "3 Ru at 2.30", "off_its_site_Å": 0.55, "Bader_charge": -0.47, "relaxation_volume_Å³": 4.3, "principal_elastic_dipoles_eV": [8.0, 8.0, 11.4]}, "H": {"site": "between the sites", "other_sites_tried_eV_above_it": {"off-centre in a vacancy of Ru": 2.34}, "neighbours_Å": "6 Ru at 1.93", "Bader_charge": -0.2, "relaxation_volume_Å³": 2.2, "principal_elastic_dipoles_eV": [4.6, 4.6, 4.8]}}, "pairs": [{"distance_Å": 2.13, "binding_energy_eV": {"r²SCAN": 0.247, "PBEsol": 0.179, "RPBE": 0.205}, "of_which_the_corrections_eV": {"for_images": 0.013, "to_the_densest_mesh": -0.001}, "r²SCAN": {"shared_neighbours": 0, "change_in_relaxation_volume_Å³": 0.6, "host's_largest_move_Å": 0.11, "Cl": {"neighbours_Å": "3 Ru at 2.26", "off_its_site_Å": 0.65, "Bader_charge": -0.46}, "H": {"neighbours_Å": "3 Ru at 1.77", "Bader_charge": -0.2}}}, {"distance_Å": 2.37, "binding_energy_eV": {"r²SCAN": 0.326, "PBEsol": 0.303, "RPBE": 0.287}, "of_which_the_corrections_eV": {"for_images": 0.007, "to_the_densest_mesh": -0.002}, "r²SCAN": {"shared_neighbours": 0, "change_in_relaxation_volume_Å³": -0.2, "host's_largest_move_Å": 0.13, "Cl": {"neighbours_Å": "1 Ru at 2.23, 2 Ru at 2.32", "off_its_site_Å": 0.6, "Bader_charge": -0.46}, "H": {"neighbours_Å": "2 Ru at 1.91, 1 Ru at 1.93, 2 Ru at 1.98", "Bader_charge": -0.21}}}, {"distance_Å": 3.47, "binding_energy_eV": {"r²SCAN": 0.067, "PBEsol": 0.063, "RPBE": 0.062}, "of_which_the_corrections_eV": {"for_images": 0.008, "to_the_densest_mesh": -0.005}, "r²SCAN": {"shared_neighbours": 0, "change_in_relaxation_volume_Å³": -0.1, "host's_largest_move_Å": 0.08, "Cl": {"neighbours_Å": "2 Ru at 2.30, 1 Ru at 2.31", "off_its_site_Å": 0.55, "Bader_charge": -0.47}, "H": {"neighbours_Å": "2 Ru at 1.91, 1 Ru at 1.92, 3 Ru at 1.96", "Bader_charge": -0.21}}}, {"distance_Å": 4.85, "binding_energy_eV": {"r²SCAN": -0.028, "PBEsol": -0.021, "RPBE": -0.026}, "of_which_the_corrections_eV": {"for_images": 0.008, "to_the_densest_mesh": -0.009}, "r²SCAN": {"shared_neighbours": 0, "change_in_relaxation_volume_Å³": -0.2, "host's_largest_move_Å": 0.08, "Cl": {"neighbours_Å": "3 Ru at 2.30", "off_its_site_Å": 0.55, "Bader_charge": -0.47}, "H": {"neighbours_Å": "1 Ru at 1.90, 2 Ru at 1.91, 1 Ru at 1.95, 2 Ru at 1.96", "Bader_charge": -0.19}}}], "greatest_binding_energy_of_these_eV": {"r²SCAN": 0.326, "PBEsol": 0.303, "RPBE": 0.287}, "the_methods'_agreement": {"the_closest_form": "attracts in r²SCAN, PBEsol and RPBE", "each_method's_lowest_form": "attracts in r²SCAN, PBEsol and RPBE", "methods_that_prefer_another_form_than_r²SCAN's_by_over_0.02_eV": "none"}, "pairing_constant": {"about": "The number of pairs over the product of the lone guests' numbers, all three counted per host atom, in a dilute solution at equilibrium. It's summed over the listed forms that bind, each by its number of orientations, and has no vibrational or magnetic entropy, so it's good only to an order of magnitude at best. It's less sure where a lone guest rattles on its site, as F does in Cu, whose 24 orientations could as well count as one. The guests may not move fast enough to reach it.", "log10_at_100_°C": {"r²SCAN": 4.9, "PBEsol": 4.6, "RPBE": 4.4}, "log10_at_400_°C": {"r²SCAN": 3.0, "PBEsol": 2.8, "RPBE": 2.7}}, "atoms_near_r²SCAN's_lowest_pair_Å": "Cl 0.00 0.00 0.00; H 0.00 -1.67 1.69; Ru 1.38 -0.91 2.77; Ru -1.38 -0.91 2.77; Ru 0.00 -3.29 2.74; Ru 1.40 -2.55 0.59; Ru -1.40 -2.55 0.59; Ru 0.00 1.54 -1.62; Ru 1.41 -0.95 -1.57; Ru -1.41 -0.95 -1.57; Ru -1.39 2.26 0.60; Ru 1.39 2.26 0.60; Ru 2.78 -0.13 0.60; Ru -2.78 -0.13 0.60; Ru 0.00 1.44 2.76; Ru 2.72 -3.27 2.73; Ru -2.72 -3.27 2.73; Ru 0.00 -4.83 0.59", "doubts": ["Some of these results are doubtful; see the notes after them."], "notes_on_the_results": {"doubts": ["Alone, Cl is in effect an interstitial bound to a vacancy, so part of a binding may be to the vacancy."]}, "run_times": ["a reference's energy against its size, by r²SCAN in VASP (2 atoms): 155 s on 32 vCPUs (AMD EPYC).", "a reference's energy against its size, by PBEsol in VASP (2 atoms): 89 s on 32 vCPUs (AMD EPYC).", "a reference's energy against its size, by RPBE in VASP (2 atoms): 108 s on 32 vCPUs (AMD EPYC).", "a relaxation by r²SCAN at the quick settings, in VASP, 16 runs (96 to 97 atoms): 1,445 to 8,079 s each on 32 vCPUs (AMD EPYC, Intel Xeon).", "the strained host, for its stiffness, by r²SCAN in VASP, 6 runs (2 atoms): 556 to 1,048 s each on 32 vCPUs (AMD EPYC).", "tests of the perfect cell for a distortion and a moment, by r²SCAN in VASP (96 atoms): 9,716 s on 32 vCPUs (AMD EPYC).", "a single point by r²SCAN at the final settings, and on a denser mesh with its density held, in VASP, 11 runs (96 to 97 atoms): 3,236 to 16,263 s each on 32 vCPUs (AMD EPYC, Intel Xeon).", "a search with the learned potential PET-MAD, 9 runs: 27 to 198 s each on 8 vCPUs (AMD EPYC, Intel Xeon).", "a single point by PBEsol at the final settings, in VASP, 7 runs (96 to 97 atoms): 826 to 2,151 s each on 32 vCPUs (AMD EPYC).", "a single point by RPBE at the final settings, in VASP, 7 runs (96 to 97 atoms): 623 to 4,357 s each on 32 vCPUs (AMD EPYC, Intel Xeon)."]}